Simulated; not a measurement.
{"formula": "LaCoSiN", "space_group": "P4/nmm", "property": "electric field gradients and quadrupole couplings", "method": {"name": "r²SCAN", "program": "dft", "known_error": "In our tests on 74 crystals, 83 quadrupole couplings of various elements lay typically 10% from the measured ones, and within 25% four times in five, though small ones can be far off."}, "notes": ["The gradients are for atoms at rest. Vzz is the tensor's principal value of largest size. A coupling is the size of eQVzz/h, for the isotope's tabulated quadrupole moment Q (Stone, IAEA, INDC(NDS)-0833, 2021)."], "caution": "Some of these results are doubtful; see the notes after them.", "structure": {"origin_choice": 2, "cell": {"a": 3.829, "c": 8.21}, "sites": [["La", "2c", 0.25, 0.25, 0.3356], ["Co", "2a", 0.75, 0.25, 0], ["Si", "2c", 0.25, 0.25, 0.8566], ["N", "2c", 0.25, 0.25, 0.6399]], "relaxed_in": "r²SCAN", "starting_structure": "a calculated one from the Alexandria database"}, "values": {"sites": {"La": {"Vzz_1e21_V_per_m2": -6.12, "asymmetry": 0.0, "isotope": "139La", "quadrupole_coupling_size_MHz": 30.5, "highest_NQR_line_MHz": 6.53}, "Co": {"Vzz_1e21_V_per_m2": -1.96, "asymmetry": 0.0, "Vzz_axis": "along c", "isotope": "59Co", "quadrupole_coupling_size_MHz": 19.9, "highest_NQR_line_MHz": 4.26}, "Si": {"Vzz_1e21_V_per_m2": -0.7, "asymmetry": 0.0}, "N": {"Vzz_1e21_V_per_m2": -0.2, "asymmetry": 0.0, "isotope": "14N", "quadrupole_coupling_size_MHz": 0.098, "highest_NQR_line_MHz": 0.073}}}, "ground_state": {"method": "r²SCAN", "program": "dft", "energy_above_hull_meV_per_atom": 0, "magnetic_order": "none"}, "notes_on_the_results": {"notes": ["By Löwdin's projections, Co's d orbitals hold 8.01 electrons, and dxy + dx²−y² − (dxz + dyz)/2 − dz² is −0.15, with z along the axis of Vzz. These counts move charge from anions to cations, so they compare only between sites with like neighbours, and to about 0.03 electron. A positive imbalance makes Vzz more positive, but uneven p orbitals, which aren't counted, often outweigh it.", "At La, Si and N, a coarser mesh of k-points may change the gradient by up to a quarter, or by 0.04 × 10²¹ V/m² where it is small."]}, "run_times": {"this_property": ["r²SCAN single point with electric field gradients (8 atoms, 3,150 k-points): 12 s on 16 vCPUs (AMD EPYC).", "r²SCAN single point with electric field gradients (8 atoms, 1,568 k-points): 26 s on 4 vCPUs (AMD EPYC).", "r²SCAN single point (8 atoms, 726 k-points): 21 s on 4 vCPUs (AMD EPYC).", "Together these used 6.3 vCPU-minutes."]}}